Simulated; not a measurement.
{"formula": "ZrCoRuSi2", "space_group": "I-4m2", "property": "electric field gradients and quadrupole couplings", "method": {"name": "r²SCAN", "program": "dft", "known_error": "In our tests on 74 crystals, 83 quadrupole couplings of various elements lay typically 10% from the measured ones, and within 25% four times in five, though small ones can be far off."}, "notes": ["The gradients are for atoms at rest. Vzz is the tensor's principal value of largest size. A coupling is the size of eQVzz/h, for the isotope's tabulated quadrupole moment Q (Stone, IAEA, INDC(NDS)-0833, 2021).", "The remaining notes are on the crystal's structure and ground state.", "r²SCAN puts the magnetic metals Cr, Fe and Co too low in energy beside many of their compounds, so one that has been made can seem unstable, most of all where that element is among its competing phases."], "caution": "Some of these results are doubtful; see the notes after them.", "structure": {"cell": {"a": 3.885, "c": 9.571}, "sites": [["Zr", "2a", 0, 0, 0], ["Co", "2c", 0, 0.5, 0.25], ["Ru", "2d", 0, 0.5, 0.75], ["Si", "4e", 0, 0, 0.3768]], "relaxed_in": "r²SCAN", "starting_structure": "a calculated one from the Alexandria database"}, "values": {"sites": {"Zr": {"Vzz_1e21_V_per_m2": -4.77, "asymmetry": 0.0, "isotope": "91Zr", "quadrupole_coupling_size_MHz": 20.3, "highest_NQR_line_MHz": 6.09}, "Co": {"Vzz_1e21_V_per_m2": 1.56, "asymmetry": 0.0, "Vzz_axis": "along c", "isotope": "59Co", "quadrupole_coupling_size_MHz": 15.8, "highest_NQR_line_MHz": 3.39}, "Ru": {"Vzz_1e21_V_per_m2": 2.81, "asymmetry": 0.0, "isotope": "101Ru", "quadrupole_coupling_size_MHz": 31.3, "highest_NQR_line_MHz": 9.39}, "Si": {"Vzz_1e21_V_per_m2": -1.58, "asymmetry": 0.16}}}, "ground_state": {"method": "r²SCAN", "program": "dft", "energy_above_hull_meV_per_atom": 32, "magnetic_order": "none"}, "notes_on_the_results": {"notes": ["By Löwdin's projections, Co's d orbitals hold 8.00 electrons, and dxy + dx²−y² − (dxz + dyz)/2 − dz² is −0.07, with z along the axis of Vzz. These counts move charge from anions to cations, so they compare only between sites with like neighbours, and to about 0.03 electron. A positive imbalance makes Vzz more positive, but uneven p orbitals, which aren't counted, often outweigh it.", "At Zr, Ru and Si, a coarser mesh of k-points may change the gradient by up to a quarter, or by 0.04 × 10²¹ V/m² where it is small."]}, "run_times": {"this_property": ["r²SCAN single point with electric field gradients, 2 runs (5 atoms): 18 s (3,087 k-points) and 26 s (5,400 k-points) on 4 vCPUs (AMD EPYC).", "r²SCAN single point (5 atoms, 1,200 k-points): 15 s on 4 vCPUs (AMD EPYC).", "Together these used 3.9 vCPU-minutes."]}}